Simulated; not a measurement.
{"formula": "TaRh5Ga4", "space_group": "P4/mmm", "property": "plasma frequency and Fermi velocity", "method": {"name": "r²SCAN", "program": "The DFT code and BoltzTraP2 26.3.1", "known_error": "In our tests on 28 metals, its plasma frequencies missed the measured ones by 13% in the median and were mostly too high, most of all in the magnets Fe and FeSn, at 1.7 and 2.6 times the measured."}, "notes": ["BoltzTraP2 interpolated the bands from 366 irreducible k-points. The sums over the Fermi surface are at 300 K, without spin–orbit coupling. The plasma frequency is Drude's, unscreened. All electrons are taken to have one mean free path λ, which isn't calculated. Correlations that make electrons heavier are left out."], "structure": {"cell": {"a": 2.94, "c": 16.09}, "sites": [["Ta", "1a", 0, 0, 0], ["Rh", "1d", 0.5, 0.5, 0.5], ["Rh", "2h", 0.5, 0.5, 0.118], ["Rh", "2h", 0.5, 0.5, 0.3106], ["Ga", "2g", 0, 0, 0.2113], ["Ga", "2g", 0, 0, 0.4043]], "relaxed_in": "r²SCAN", "starting_structure": "a calculated one from the Alexandria database"}, "values": {"plasma_frequency_eV": 4.44, "rms_fermi_velocity_1e5_m_per_s": 5.6, "resistivity_times_mean_free_path_1e-16_ohm_m2": 16.1, "lowest_plasma_frequency_eV": 3.88, "highest_plasma_frequency_eV": 4.7, "resistivity_times_mean_free_path_along_best_axis_1e-16_ohm_m2": 14.3, "resistivity_times_mean_free_path_along_worst_axis_1e-16_ohm_m2": 21.8}, "ground_state": {"method": "r²SCAN", "program": "dft", "energy_above_hull_meV_per_atom": 16, "magnetic_order": "none"}, "notes_on_the_results": {"notes": ["The plasma frequency is 4.70 eV in the ab plane and 3.88 along c, with a root mean square of 4.44. On their own k-mesh, these sums have 0.34 states per eV and atom at the Fermi level.", "The resistivity times λ is 14.3 × 10⁻¹⁶ Ω m² in the ab plane and 21.8 along c, with a harmonic mean of 16.1."]}, "run_times": {"this_property": ["r²SCAN single point with band energies (10 atoms, 507 k-points, bands at 63 k-points): 19 s on 4 vCPUs (AMD EPYC).", "r²SCAN single point with band energies, 4 runs (10 atoms, 507 k-points): from 10 s (bands at 156 k-points) to 16 s (bands at 366 k-points) on 16 vCPUs (AMD EPYC), summing to 56 s.", "BoltzTraP2, band interpolation and Boltzmann transport, 3 runs (10 atoms): from 8 s (10 bands, 63 irreducible k-points) to 14 s (13 bands, 366 irreducible k-points) on 4 vCPUs (AMD EPYC), summing to 34 s.", "Together these used 18 vCPU-minutes."]}}